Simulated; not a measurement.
{"formula": "Ni7Sn", "space_group": "Fm-3m", "property": "magnetic ground state among collinear orders", "method": {"name": "r²SCAN", "program": "dft", "known_error": "On metals of V to Ni other than oxides and halides in our tests, it told rightly whether a magnet has a net moment or is an antiferromagnet in 82 of 96, made strong magnets' net moments 14% too large on average, and gave moments to 13 of 22 that have no magnetic order. Its competing phases and elements may have used any of our builds. Put on one zero, their energies agreed within 0.13 meV per atom in nine of ten, but about one magnetic run in fifty ended in another state."}, "notes": ["The moments are spins alone, and a site's is that within a sphere whose radius is about 0.4 of its atom's shortest bond.", "A label such as Ni1 counts that element's sites, in the structure's order.", "The values with spin–orbit coupling rest on a further run, with no atom moved and the spins started along c. All the others leave it out.", "Moments that are too large can reverse the polarisation's sign, as they do in iron.", "In our tests r²SCAN made most magnetic metals' net moments too large, a few by over half. A weak moment can be several times too large, and even a large one may not be real."], "caution": "Some of these results are doubtful; see the notes after them.", "structure": {"cell": {"a": 7.195}, "sites": [["Ni", "4a", 0, 0, 0], ["Ni", "24d", 0, 0.25, 0.25], ["Sn", "4b", 0.5, 0.5, 0.5]], "relaxed_in": "r²SCAN", "starting_structure": "a calculated one from the Alexandria database"}, "values": {"magnetic_order": "ferromagnetic", "kind_of_order_is_decided_in_this_method": true, "net_moment_μB_per_formula_unit": 3.82, "magnetisation_T": 0.48, "site_moments_μB": {"Ni1": 0.92, "Ni2": 0.55}, "spin_polarisation_at_fermi_level_percent": -69, "with_spin_orbit": {"sizes_of_spin_moments_μB": {"Ni": {"from": 0.5, "to": 0.9}}, "net_spin_moment_μB_per_formula_unit": 3.5}, "without_it_on_the_same_k_points": {"sizes_of_spin_moments_μB": {"Ni": {"from": 0.5, "to": 0.9}}, "net_spin_moment_μB_per_formula_unit": 3.53}, "list_of_orders": [{"order": "parallel spins", "energy_meV_per_magnetic_atom": 0}, {"order": "spins opposed in 1/4 of the Ni1–Ni2 pairs at 2.54 Å and half of the Ni2–Ni2 pairs at 3.60 Å (0.2 to 0.8 μB on Ni)", "energy_meV_per_magnetic_atom": 31}, {"order": "spins opposed in 1/3 of the Ni1–Ni2 pairs at 2.54 Å and 1/3 of the Ni2–Ni2 pairs at 3.60 Å (0.2 to 0.8 μB on Ni)", "energy_meV_per_magnetic_atom": 40}]}, "ground_state": {"method": "r²SCAN", "program": "dft", "energy_above_hull_meV_per_atom": 73}, "notes_on_the_results": {"notes": ["By their coarse meshes of k-points, the list's energies can be several meV off.", "The polarisation is averaged over about 0.1 eV, and is negative since it favours the minority spin.", "This is the lowest state found from 12 collinear starts. The list's distances and energies, per Ni, are from rougher runs with fewer k-points, on the structure relaxed from parallel spins. With the two compared states relaxed and with the full k-points, the best other state lies 31 meV per Ni higher. The list leaves out further states, from +42 up."]}}